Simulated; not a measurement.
{"formula": "CoZn5", "space_group": "P-62m", "property": "relaxed structure and formation energy", "method": {"name": "r²SCAN", "program": "dft", "known_error": "On magnetic metals in our tests, it missed measured formation enthalpies by 0.08 eV per atom and volumes by 2% on average. Its competing phases and elements may have used any of our builds. Put on one zero, their energies agreed within 0.13 meV per atom in nine of ten, but about one magnetic run in fifty ended in another state."}, "notes": ["A learned potential took the relaxation's first steps, and DFT finished it. No distortion of lower symmetry was looked for, except any that an order of spins or orbitals brings, so the crystal may be unstable against one.", "The hull is built from a list of measured and predicted phases of these elements, in the same method. Most of those were relaxed by a learned potential and then loosely by DFT, which in a few left the potential's cell as it was.", "In our tests the cohesive energies of 22 transition metals missed by 0.4 eV per atom on average, and a compound carries its elements' errors in proportion.", "The states at the Fermi level are averaged over about 0.1 eV.", "A label such as Zn1 counts that element's sites, in the structure's order.", "The formation energy is relative to ferromagnetic fcc Co (lower in r²SCAN than its usual form) and hcp Zn.", "r²SCAN puts the magnetic metals Cr, Fe and Co too low in energy beside many of their compounds, so one that has been made can seem unstable, most of all where that element is among its competing phases. In our tests, the formation energies of CoSb, Co₂P, Zr₂Co, HfCo₂, FeGe, FeSi and Cr₃Si lay about 0.1 to 0.2 eV per atom above measured ones, but those of Pt's alloys with Cr or Fe (CrPt₃, FePt, FePt₃ and Fe₃Pt) lay about as far below.", "r²SCAN can give a metal moments that are too large, or that the real one lacks, and can choose the wrong order."], "values": {"formation_energy_eV_per_atom": 0.017, "energy_above_hull_meV_per_atom": 83, "cohesive_energy_eV_per_atom": 2.0, "band_gap_eV": 0.0, "states_at_fermi_level_per_eV_per_atom": 0.32, "unenhanced_sommerfeld_coefficient_mJ_per_K2_per_mol_of_atoms": 0.76, "density_g_per_cm3": 8.15, "volume_Å3_per_atom": 13.1, "magnetic_order": "antiferromagnetic", "kind_of_order_is_decided_in_this_method": true, "net_moment_μB_per_formula_unit": 0.0, "dimensions_of_bonding": 3, "is_polar": false, "nearest_neighbours_Å": {"Co–Zn": 2.59, "Zn–Zn": 2.62}, "neighbours": {"Co": "12 Zn (6 at 2.59 and 6 at 2.69 Å) [anticuboctahedron]", "Zn1": "9 Zn (6 at 2.62 and 3 at 2.69 Å) and 3 Co at 2.69 Å [anticuboctahedron]", "Zn2": "2 Co at 2.59 Å and 10 Zn (6 at 2.62 and 4 at 2.72 Å) [anticuboctahedron]"}, "lowest_mixture_of_other_formulas": [{"formula": "Co2Zn11", "space_group": "I-43m", "share_of_atoms": 0.948, "formation_energy_eV_per_atom": -0.065, "structure_is_from": "the Materials Project"}, {"formula": "Co2Zn3", "space_group": "P4_132", "share_of_atoms": 0.052, "formation_energy_eV_per_atom": -0.069, "structure_is_from": "our own calculations"}], "energy_above_that_mixture_meV_per_atom": 83}, "structure": {"cell": {"a": 4.653, "c": 4.191}, "sites": [["Co", "1a", 0, 0, 0], ["Zn", "2c", "1/3", "2/3", 0], ["Zn", "3g", 0.3254, 0, 0.5]], "relaxed_in": "r²SCAN", "before_relaxation": {"source": "a calculated one from the Alexandria database", "space_group": "P-62m", "cell": {"a": 4.724, "c": 4.237}, "sites": [["Co", "1a", 0, 0, 0], ["Zn", "2c", "1/3", "2/3", 0], ["Zn", "3g", 0.3213, 0, 0.5]]}}, "notes_on_the_results": {"notes": ["Another structure of this formula, one from Alexandria in space group Cmmm, lies 18 meV per atom below the crystal. That structure has a formation energy of −0.001 eV per atom and 13.1 Å³ per atom, and is listed with 6 atoms in its primitive cell. On its own mesh of k-points, that structure's gap is zero in r²SCAN."]}, "run_times": {"relaxation_and_ground_state": ["The learned potential PET-OMat, first guess at the structure, which DFT may not use (6 atoms): 8 s on 4 vCPUs (Intel Xeon).", "r²SCAN single point, 5 runs (6 atoms, spin-polarised): from 21 s (150 k-points) to 1.8 min (1,452 k-points) on 4 vCPUs (Intel Xeon), summing to 5.6 min.", "r²SCAN relaxation (6 atoms, 576 k-points, spin-polarised, 5 steps): 2.0 min on 4 vCPUs (Intel Xeon).", "r²SCAN relaxation (6 atoms, 1,452 k-points, spin-polarised, 5 steps): 61 s on 16 vCPUs (Intel Xeon).", "r²SCAN single point, 2 runs (light settings): 10 s (6 atoms, 810 k-points) and 19 s (12 atoms, 405 k-points, spin-polarised) on 4 vCPUs (Intel Xeon).", "r²SCAN single point, 4 runs (spin-polarised): from 16 s (12 atoms, 500 k-points, light settings) to 72 s (24 atoms, 360 k-points, light settings) on 16 vCPUs (Intel Xeon), summing to 2.1 min.", "r²SCAN relaxation, 2 runs (12 atoms, spin-polarised, 4 steps): 15 s (320 k-points) and 26 s (726 k-points) on 16 vCPUs (Intel Xeon).", "r²SCAN single point with band energies (12 atoms, 726 k-points, bands at 128 k-points, spin-polarised): 33 s on 16 vCPUs (Intel Xeon).", "Together these used 1.7 vCPU-hours."]}}